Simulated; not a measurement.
{"series": "On surfaces of AlF₃, Hacac hands one acac to a metal atom, and leaves with one of the surface's halogen atoms", "what_changes": "the face or the site", "about": "These values are gathered from the members' own records, and the series may have further members that aren't given here. A pair of members is compared in the methods that have both. The methods disagree on it if two put it in opposite orders, each by more than any stated margin, and it's otherwise too close to tell if one is within that margin. Signs are counted likewise. A percentage is null where the mean size is within the margin. Agreement between methods doesn't show that they're right.", "quantities": [{"quantity": "the barrier from the lowest earlier minimum on the surface to the saddle, in eV", "methods_and_checks": ["A model of a step in thermal atomic layer etching. Materials and reagents are varied systematically, so this pair needn't be a known or workable etch. A star marks what is bound to the surface. Each gas is the one written molecule, though some would condense or form dimers, as those of Al and Ga do strongly. Plane-wave PAW DFT on slabs in the DFT code, with no zero-point terms. A learned potential proposed the structures, r²SCAN+rVV10 converged them, and any other method is a single point on those. This sort missed our check against the temperatures at which chlorosilanes begin to exchange Cl for F on fluoride powders, which tests only an order. Over 14 cases, the path's highest point over the free reagent in r²SCAN+rVV10 put 16 of 22 like pairs (73%) in the measured order, where the mark was 75% and chance gives 50%. No other reagent or sort of surface was tested. Si(CH₃)₄, which doesn't react, lay above SiCl₄ on 5 of the 5 fluorides that have both values, where the mark was 5 of 6. No single step's measured barrier was found. RPBE has no dispersion term, so can put a state that dispersion binds, as it does a large adsorbed molecule, far too high. The methods' agreement is therefore also counted without it. A search with twice the effort and another seed led DFT to a highest saddle or a product over 0.1 eV lower in 8 of 28 repeated cases (by up to 1.19 eV), and to another sort of outcome in 3. On bare oxides alone, it found a lower one in 4 of 7. "], "members": [{"member": "amorphous AlF₃", "note": "F* + Hacac → acac* + HF. acac is acetylacetonate. H goes to a bridging F of the same Al atom. In r²SCAN+rVV10 this path's own products lie 1.3 eV above the saddle. No path was converged up to one of its minima, so a higher saddle may lie there. Its path ends far above the lowest product."}, {"member": "α-AlF₃(01-12) at its fivefold site", "note": "F* + Hacac → acac* + HF. acac is acetylacetonate. H goes to a terminal F that isn't bonded to that Al atom. No path was found."}, {"member": "α-AlF₃(01-12) at its sixfold site", "note": "F* + Hacac → acac* + HF. acac is acetylacetonate. H goes to a terminal F of the same Al atom. Its own record lists a doubt. It counts from the gas bound at another site.", "r²SCAN+rVV10": 2.15, "HSE06-D3(BJ)": 2.19, "rev-vdW-DF2": 2.1, "RPBE": 2.39, "ωB97M-V": 2.16}, {"member": "α-AlF₃(01-12) with one added AlF₃ unit", "note": "F* + Hacac → acac* + HF. acac is acetylacetonate. H goes to a bridging F of the same Al atom. No path was converged up to one of its minima, so a higher saddle may lie there. In r²SCAN+rVV10 another proposed path, which the kept run didn't follow, has a saddle 0.7 eV lower. Its own record lists a doubt. It counts from the gas bound at another site. Its saddle is very loose, or another motion's.", "r²SCAN+rVV10": 1.88, "HSE06-D3(BJ)": 1.81, "rev-vdW-DF2": 1.63, "RPBE": 1.41, "ωB97M-V": 1.79}, {"member": "α-AlF₃(11-20)", "note": "F* + Hacac → acac* + HF. acac is acetylacetonate. H goes to a terminal F of the same Al atom. In r²SCAN+rVV10 this path's own products lie 0.7 eV above the saddle. Its path's highest saddle is another motion's."}], "agreement": {"margin": 0.03, "all methods but RPBE": {"on_each_member's_sign": {"agree": 2, "disagree": 0}, "on_each_pair's_order": {"agree": 1, "disagree": 0}}, "all methods": {"on_each_member's_sign": {"agree": 2, "disagree": 0}, "on_each_pair's_order": {"agree": 1, "disagree": 0}}, "HSE06-D3(BJ) against r²SCAN+rVV10": {"on_each_member's_sign": {"agree": 2, "disagree": 0}, "on_each_pair's_order": {"agree": 1, "disagree": 0}, "mean_difference": -0.015, "mean_absolute_difference_as_percent_of_the_mean_size": 2.7, "mean_absolute_difference_in_changes_between_members_as_percent_of_their_mean_size": 40.7}, "rev-vdW-DF2 against r²SCAN+rVV10": {"on_each_member's_sign": {"agree": 2, "disagree": 0}, "on_each_pair's_order": {"agree": 1, "disagree": 0}, "mean_difference": -0.15, "mean_absolute_difference_as_percent_of_the_mean_size": 7.4, "mean_absolute_difference_in_changes_between_members_as_percent_of_their_mean_size": 74.1}, "ωB97M-V against r²SCAN+rVV10": {"on_each_member's_sign": {"agree": 2, "disagree": 0}, "on_each_pair's_order": {"agree": 1, "disagree": 0}, "mean_difference": -0.04, "mean_absolute_difference_as_percent_of_the_mean_size": 2.5, "mean_absolute_difference_in_changes_between_members_as_percent_of_their_mean_size": 37.0}, "RPBE against r²SCAN+rVV10": {"on_each_member's_sign": {"agree": 2, "disagree": 0}, "on_each_pair's_order": {"agree": 1, "disagree": 0}, "mean_difference": -0.115, "mean_absolute_difference_as_percent_of_the_mean_size": 17.6, "mean_absolute_difference_in_changes_between_members_as_percent_of_their_mean_size": 263.0}}}, {"quantity": "the largest rise on the whole way from the reactants to the products, any desorption included, in eV", "methods_and_checks": ["A model of a step in thermal atomic layer etching. Materials and reagents are varied systematically, so this pair needn't be a known or workable etch. A star marks what is bound to the surface. Each gas is the one written molecule, though some would condense or form dimers, as those of Al and Ga do strongly. Plane-wave PAW DFT on slabs in the DFT code, with no zero-point terms. A learned potential proposed the structures, r²SCAN+rVV10 converged them, and any other method is a single point on those. This sort missed our check against the temperatures at which chlorosilanes begin to exchange Cl for F on fluoride powders, which tests only an order. Over 14 cases, the path's highest point over the free reagent in r²SCAN+rVV10 put 16 of 22 like pairs (73%) in the measured order, where the mark was 75% and chance gives 50%. No other reagent or sort of surface was tested. Si(CH₃)₄, which doesn't react, lay above SiCl₄ on 5 of the 5 fluorides that have both values, where the mark was 5 of 6. No single step's measured barrier was found. RPBE has no dispersion term, so can put a state that dispersion binds, as it does a large adsorbed molecule, far too high. The methods' agreement is therefore also counted without it. A search with twice the effort and another seed led DFT to a highest saddle or a product over 0.1 eV lower in 8 of 28 repeated cases (by up to 1.19 eV), and to another sort of outcome in 3. On bare oxides alone, it found a lower one in 4 of 7. "], "members": [{"member": "amorphous AlF₃", "note": "F* + Hacac → acac* + HF. acac is acetylacetonate. H goes to a bridging F of the same Al atom. In r²SCAN+rVV10 this path's own products lie 1.3 eV above the saddle. No path was converged up to one of its minima, so a higher saddle may lie there. Its path ends far above the lowest product."}, {"member": "α-AlF₃(01-12) at its fivefold site", "note": "F* + Hacac → acac* + HF. acac is acetylacetonate. H goes to a terminal F that isn't bonded to that Al atom. No path was found."}, {"member": "α-AlF₃(01-12) at its sixfold site", "note": "F* + Hacac → acac* + HF. acac is acetylacetonate. H goes to a terminal F of the same Al atom. Its own record lists a doubt. It counts from the gas bound at another site.", "r²SCAN+rVV10": 2.15, "HSE06-D3(BJ)": 2.19, "rev-vdW-DF2": 2.1, "RPBE": 2.39, "ωB97M-V": 2.16}, {"member": "α-AlF₃(01-12) with one added AlF₃ unit", "note": "F* + Hacac → acac* + HF. acac is acetylacetonate. H goes to a bridging F of the same Al atom. No path was converged up to one of its minima, so a higher saddle may lie there. In r²SCAN+rVV10 another proposed path, which the kept run didn't follow, has a saddle 0.7 eV lower. Its own record lists a doubt. It counts from the gas bound at another site. Its saddle is very loose, or another motion's.", "r²SCAN+rVV10": 1.88, "HSE06-D3(BJ)": 1.81, "rev-vdW-DF2": 1.63, "RPBE": 1.41, "ωB97M-V": 1.79}, {"member": "α-AlF₃(11-20)", "note": "F* + Hacac → acac* + HF. acac is acetylacetonate. H goes to a terminal F of the same Al atom. In r²SCAN+rVV10 this path's own products lie 0.7 eV above the saddle. Its path ends far above the lowest product."}], "agreement": {"margin": 0.03, "all methods but RPBE": {"on_each_member's_sign": {"agree": 2, "disagree": 0}, "on_each_pair's_order": {"agree": 1, "disagree": 0}}, "all methods": {"on_each_member's_sign": {"agree": 2, "disagree": 0}, "on_each_pair's_order": {"agree": 1, "disagree": 0}}, "HSE06-D3(BJ) against r²SCAN+rVV10": {"on_each_member's_sign": {"agree": 2, "disagree": 0}, "on_each_pair's_order": {"agree": 1, "disagree": 0}, "mean_difference": -0.015, "mean_absolute_difference_as_percent_of_the_mean_size": 2.7, "mean_absolute_difference_in_changes_between_members_as_percent_of_their_mean_size": 40.7}, "rev-vdW-DF2 against r²SCAN+rVV10": {"on_each_member's_sign": {"agree": 2, "disagree": 0}, "on_each_pair's_order": {"agree": 1, "disagree": 0}, "mean_difference": -0.15, "mean_absolute_difference_as_percent_of_the_mean_size": 7.4, "mean_absolute_difference_in_changes_between_members_as_percent_of_their_mean_size": 74.1}, "ωB97M-V against r²SCAN+rVV10": {"on_each_member's_sign": {"agree": 2, "disagree": 0}, "on_each_pair's_order": {"agree": 1, "disagree": 0}, "mean_difference": -0.04, "mean_absolute_difference_as_percent_of_the_mean_size": 2.5, "mean_absolute_difference_in_changes_between_members_as_percent_of_their_mean_size": 37.0}, "RPBE against r²SCAN+rVV10": {"on_each_member's_sign": {"agree": 2, "disagree": 0}, "on_each_pair's_order": {"agree": 1, "disagree": 0}, "mean_difference": -0.115, "mean_absolute_difference_as_percent_of_the_mean_size": 17.6, "mean_absolute_difference_in_changes_between_members_as_percent_of_their_mean_size": 263.0}}}, {"quantity": "the saddle's energy from the gas, in eV", "methods_and_checks": ["A model of a step in thermal atomic layer etching. Materials and reagents are varied systematically, so this pair needn't be a known or workable etch. A star marks what is bound to the surface. Each gas is the one written molecule, though some would condense or form dimers, as those of Al and Ga do strongly. Plane-wave PAW DFT on slabs in the DFT code, with no zero-point terms. A learned potential proposed the structures, r²SCAN+rVV10 converged them, and any other method is a single point on those. This sort missed our check against the temperatures at which chlorosilanes begin to exchange Cl for F on fluoride powders, which tests only an order. Over 14 cases, the path's highest point over the free reagent in r²SCAN+rVV10 put 16 of 22 like pairs (73%) in the measured order, where the mark was 75% and chance gives 50%. No other reagent or sort of surface was tested. Si(CH₃)₄, which doesn't react, lay above SiCl₄ on 5 of the 5 fluorides that have both values, where the mark was 5 of 6. No single step's measured barrier was found. RPBE has no dispersion term, so can put a state that dispersion binds, as it does a large adsorbed molecule, far too high. The methods' agreement is therefore also counted without it. A search with twice the effort and another seed led DFT to a highest saddle or a product over 0.1 eV lower in 8 of 28 repeated cases (by up to 1.19 eV), and to another sort of outcome in 3. On bare oxides alone, it found a lower one in 4 of 7. "], "members": [{"member": "amorphous AlF₃", "note": "F* + Hacac → acac* + HF. acac is acetylacetonate. H goes to a bridging F of the same Al atom. In r²SCAN+rVV10 this path's own products lie 1.3 eV above the saddle. No path was converged up to one of its minima, so a higher saddle may lie there. Its path ends far above the lowest product."}, {"member": "α-AlF₃(01-12) at its fivefold site", "note": "F* + Hacac → acac* + HF. acac is acetylacetonate. H goes to a terminal F that isn't bonded to that Al atom. No path was found."}, {"member": "α-AlF₃(01-12) at its sixfold site", "note": "F* + Hacac → acac* + HF. acac is acetylacetonate. H goes to a terminal F of the same Al atom. Its own record lists a doubt.", "r²SCAN+rVV10": -0.26, "HSE06-D3(BJ)": -0.03, "rev-vdW-DF2": 0.02, "RPBE": 1.41, "ωB97M-V": -0.22}, {"member": "α-AlF₃(01-12) with one added AlF₃ unit", "note": "F* + Hacac → acac* + HF. acac is acetylacetonate. H goes to a bridging F of the same Al atom. No path was converged up to one of its minima, so a higher saddle may lie there. In r²SCAN+rVV10 another proposed path, which the kept run didn't follow, has a saddle 0.7 eV lower. Its own record lists a doubt. Its saddle is very loose, or another motion's.", "r²SCAN+rVV10": -0.45, "HSE06-D3(BJ)": -0.35, "rev-vdW-DF2": -0.38, "RPBE": 0.5, "ωB97M-V": -0.5}, {"member": "α-AlF₃(11-20)", "note": "F* + Hacac → acac* + HF. acac is acetylacetonate. H goes to a terminal F of the same Al atom. In r²SCAN+rVV10 this path's own products lie 0.7 eV above the saddle. Its path's highest saddle is another motion's."}], "agreement": {"margin": 0.03, "all methods but RPBE": {"on_each_member's_sign": {"agree": 1, "disagree": 0, "too_close_to_tell": 1}, "on_each_pair's_order": {"agree": 1, "disagree": 0}}, "all methods": {"on_each_member's_sign": {"agree": 0, "disagree": 2}, "on_each_pair's_order": {"agree": 1, "disagree": 0}}, "HSE06-D3(BJ) against r²SCAN+rVV10": {"on_each_member's_sign": {"agree": 1, "disagree": 0, "too_close_to_tell": 1}, "on_each_pair's_order": {"agree": 1, "disagree": 0}, "mean_difference": 0.165, "mean_absolute_difference_as_percent_of_the_mean_size": 46.5, "mean_absolute_difference_in_changes_between_members_as_percent_of_their_mean_size": 68.4}, "rev-vdW-DF2 against r²SCAN+rVV10": {"on_each_member's_sign": {"agree": 1, "disagree": 0, "too_close_to_tell": 1}, "on_each_pair's_order": {"agree": 1, "disagree": 0}, "mean_difference": 0.175, "mean_absolute_difference_as_percent_of_the_mean_size": 49.3, "mean_absolute_difference_in_changes_between_members_as_percent_of_their_mean_size": 110.5}, "ωB97M-V against r²SCAN+rVV10": {"on_each_member's_sign": {"agree": 2, "disagree": 0}, "on_each_pair's_order": {"agree": 1, "disagree": 0}, "mean_difference": -0.005, "mean_absolute_difference_as_percent_of_the_mean_size": 12.7, "mean_absolute_difference_in_changes_between_members_as_percent_of_their_mean_size": 47.4}, "RPBE against r²SCAN+rVV10": {"on_each_member's_sign": {"agree": 0, "disagree": 2}, "on_each_pair's_order": {"agree": 1, "disagree": 0}, "mean_difference": 1.31, "mean_absolute_difference_as_percent_of_the_mean_size": 369.0, "mean_absolute_difference_in_changes_between_members_as_percent_of_their_mean_size": 378.9}}}, {"quantity": "the adsorption energy, in eV", "methods_and_checks": ["A model of a step in thermal atomic layer etching. Materials and reagents are varied systematically, so this pair needn't be a known or workable etch. A star marks what is bound to the surface. Each gas is the one written molecule, though some would condense or form dimers, as those of Al and Ga do strongly. Plane-wave PAW DFT on slabs in the DFT code, with no zero-point terms. A learned potential proposed the structures, r²SCAN+rVV10 converged them, and any other method is a single point on those. This sort missed our check against the temperatures at which chlorosilanes begin to exchange Cl for F on fluoride powders, which tests only an order. Over 14 cases, the path's highest point over the free reagent in r²SCAN+rVV10 put 16 of 22 like pairs (73%) in the measured order, where the mark was 75% and chance gives 50%. No other reagent or sort of surface was tested. Si(CH₃)₄, which doesn't react, lay above SiCl₄ on 5 of the 5 fluorides that have both values, where the mark was 5 of 6. No single step's measured barrier was found. RPBE has no dispersion term, so can put a state that dispersion binds, as it does a large adsorbed molecule, far too high. The methods' agreement is therefore also counted without it. A search with twice the effort and another seed led DFT to a highest saddle or a product over 0.1 eV lower in 8 of 28 repeated cases (by up to 1.19 eV), and to another sort of outcome in 3. On bare oxides alone, it found a lower one in 4 of 7. "], "members": [{"member": "amorphous AlF₃", "note": "F* + Hacac → acac* + HF. acac is acetylacetonate. Its own record lists a doubt.", "r²SCAN+rVV10": -2.22, "HSE06-D3(BJ)": -2.09, "rev-vdW-DF2": -1.93, "RPBE": -1.02, "ωB97M-V": -2.19}, {"member": "α-AlF₃(01-12) at its fivefold site", "note": "F* + Hacac → acac* + HF. acac is acetylacetonate.", "r²SCAN+rVV10": -2.41, "HSE06-D3(BJ)": -2.22, "rev-vdW-DF2": -2.08, "RPBE": -0.99, "ωB97M-V": -2.38}, {"member": "α-AlF₃(01-12) at its sixfold site", "note": "F* + Hacac → acac* + HF. acac is acetylacetonate. Its own record lists a doubt.", "r²SCAN+rVV10": -2.41, "HSE06-D3(BJ)": -2.22, "rev-vdW-DF2": -2.08, "RPBE": -0.99, "ωB97M-V": -2.38}, {"member": "α-AlF₃(01-12) with one added AlF₃ unit", "note": "F* + Hacac → acac* + HF. acac is acetylacetonate. Its own record lists a doubt.", "r²SCAN+rVV10": -2.33, "HSE06-D3(BJ)": -2.15, "rev-vdW-DF2": -2.0, "RPBE": -0.91, "ωB97M-V": -2.29}, {"member": "α-AlF₃(11-20)", "note": "F* + Hacac → acac* + HF. acac is acetylacetonate. Its own record lists a doubt.", "r²SCAN+rVV10": -2.48, "HSE06-D3(BJ)": -2.27, "rev-vdW-DF2": -2.12, "RPBE": -0.96, "ωB97M-V": -2.45}], "agreement": {"margin": 0.03, "all methods but RPBE": {"on_each_member's_sign": {"agree": 5, "disagree": 0}, "on_each_pair's_order": {"agree": 9, "disagree": 0, "too_close_to_tell": 1}}, "all methods": {"on_each_member's_sign": {"agree": 5, "disagree": 0}, "on_each_pair's_order": {"agree": 3, "disagree": 2, "too_close_to_tell": 5}}, "HSE06-D3(BJ) against r²SCAN+rVV10": {"on_each_member's_sign": {"agree": 5, "disagree": 0}, "on_each_pair's_order": {"agree": 9, "disagree": 0, "too_close_to_tell": 1}, "mean_difference": 0.18, "mean_absolute_difference_as_percent_of_the_mean_size": 7.6, "mean_absolute_difference_in_changes_between_members_as_percent_of_their_mean_size": 28.3}, "rev-vdW-DF2 against r²SCAN+rVV10": {"on_each_member's_sign": {"agree": 5, "disagree": 0}, "on_each_pair's_order": {"agree": 9, "disagree": 0, "too_close_to_tell": 1}, "mean_difference": 0.328, "mean_absolute_difference_as_percent_of_the_mean_size": 13.8, "mean_absolute_difference_in_changes_between_members_as_percent_of_their_mean_size": 23.3}, "ωB97M-V against r²SCAN+rVV10": {"on_each_member's_sign": {"agree": 5, "disagree": 0}, "on_each_pair's_order": {"agree": 9, "disagree": 0, "too_close_to_tell": 1}, "mean_difference": 0.032, "mean_absolute_difference_as_percent_of_the_mean_size": 1.4, "mean_absolute_difference_in_changes_between_members_as_percent_of_their_mean_size": 3.3}, "RPBE against r²SCAN+rVV10": {"on_each_member's_sign": {"agree": 5, "disagree": 0}, "on_each_pair's_order": {"agree": 3, "disagree": 2, "too_close_to_tell": 5}, "mean_difference": 1.4, "mean_absolute_difference_as_percent_of_the_mean_size": 58.9, "mean_absolute_difference_in_changes_between_members_as_percent_of_their_mean_size": 106.7}}}, {"quantity": "the reaction energy, in eV", "methods_and_checks": ["A model of a step in thermal atomic layer etching. Materials and reagents are varied systematically, so this pair needn't be a known or workable etch. A star marks what is bound to the surface. Each gas is the one written molecule, though some would condense or form dimers, as those of Al and Ga do strongly. Plane-wave PAW DFT on slabs in the DFT code, with no zero-point terms. A learned potential proposed the structures, r²SCAN+rVV10 converged them, and any other method is a single point on those. This sort missed our check against the temperatures at which chlorosilanes begin to exchange Cl for F on fluoride powders, which tests only an order. Over 14 cases, the path's highest point over the free reagent in r²SCAN+rVV10 put 16 of 22 like pairs (73%) in the measured order, where the mark was 75% and chance gives 50%. No other reagent or sort of surface was tested. Si(CH₃)₄, which doesn't react, lay above SiCl₄ on 5 of the 5 fluorides that have both values, where the mark was 5 of 6. No single step's measured barrier was found. RPBE has no dispersion term, so can put a state that dispersion binds, as it does a large adsorbed molecule, far too high. The methods' agreement is therefore also counted without it. A search with twice the effort and another seed led DFT to a highest saddle or a product over 0.1 eV lower in 8 of 28 repeated cases (by up to 1.19 eV), and to another sort of outcome in 3. On bare oxides alone, it found a lower one in 4 of 7. "], "members": [{"member": "amorphous AlF₃", "note": "F* + Hacac → acac* + HF. acac is acetylacetonate. The surface after is in the lowest form that was found with the ligand on that atom, and not the path's own. Its own record lists a doubt.", "r²SCAN+rVV10": -0.47, "rev-vdW-DF2": -0.38, "RPBE": 0.07, "HSE06-D3(BJ)": -0.45, "ωB97M-V": -0.57}, {"member": "α-AlF₃(01-12) at its fivefold site", "note": "F* + Hacac → acac* + HF. acac is acetylacetonate.", "r²SCAN+rVV10": -1.24, "HSE06-D3(BJ)": -1.21, "rev-vdW-DF2": -1.03, "RPBE": -0.22, "ωB97M-V": -1.32}, {"member": "α-AlF₃(01-12) at its sixfold site", "note": "F* + Hacac → acac* + HF. acac is acetylacetonate. The surface after is in the lowest form that was found with the ligand on that atom, and not the path's own. Its own record lists a doubt.", "r²SCAN+rVV10": -1.25, "rev-vdW-DF2": -1.05, "RPBE": -0.24, "HSE06-D3(BJ)": -1.23, "ωB97M-V": -1.33}, {"member": "α-AlF₃(01-12) with one added AlF₃ unit", "note": "F* + Hacac → acac* + HF. acac is acetylacetonate. The surface after is in the lowest form that was found with the ligand on that atom, and not the path's own. r²SCAN+rVV10 chose that product, and in RPBE the path's own is lower. Its own record lists a doubt.", "r²SCAN+rVV10": -0.8, "rev-vdW-DF2": -0.63, "RPBE": 0.52, "HSE06-D3(BJ)": -0.67, "ωB97M-V": -0.93}, {"member": "α-AlF₃(11-20)", "note": "F* + Hacac → acac* + HF. acac is acetylacetonate. The surface after is in the lowest form that was found with the ligand on that atom, and not the path's own. Its own record lists a doubt.", "r²SCAN+rVV10": -1.51, "rev-vdW-DF2": -1.31, "RPBE": -0.62, "HSE06-D3(BJ)": -1.51, "ωB97M-V": -1.58}], "agreement": {"margin": 0.03, "all methods but RPBE": {"on_each_member's_sign": {"agree": 5, "disagree": 0}, "on_each_pair's_order": {"agree": 9, "disagree": 0, "too_close_to_tell": 1}}, "all methods": {"on_each_member's_sign": {"agree": 3, "disagree": 2}, "on_each_pair's_order": {"agree": 8, "disagree": 1, "too_close_to_tell": 1}}, "rev-vdW-DF2 against r²SCAN+rVV10": {"on_each_member's_sign": {"agree": 5, "disagree": 0}, "on_each_pair's_order": {"agree": 9, "disagree": 0, "too_close_to_tell": 1}, "mean_difference": 0.174, "mean_absolute_difference_as_percent_of_the_mean_size": 16.5, "mean_absolute_difference_in_changes_between_members_as_percent_of_their_mean_size": 10.7}, "HSE06-D3(BJ) against r²SCAN+rVV10": {"on_each_member's_sign": {"agree": 5, "disagree": 0}, "on_each_pair's_order": {"agree": 9, "disagree": 0, "too_close_to_tell": 1}, "mean_difference": 0.04, "mean_absolute_difference_as_percent_of_the_mean_size": 3.8, "mean_absolute_difference_in_changes_between_members_as_percent_of_their_mean_size": 10.7}, "ωB97M-V against r²SCAN+rVV10": {"on_each_member's_sign": {"agree": 5, "disagree": 0}, "on_each_pair's_order": {"agree": 9, "disagree": 0, "too_close_to_tell": 1}, "mean_difference": -0.092, "mean_absolute_difference_as_percent_of_the_mean_size": 8.7, "mean_absolute_difference_in_changes_between_members_as_percent_of_their_mean_size": 5.5}, "RPBE against r²SCAN+rVV10": {"on_each_member's_sign": {"agree": 3, "disagree": 2}, "on_each_pair's_order": {"agree": 8, "disagree": 1, "too_close_to_tell": 1}, "mean_difference": 0.956, "mean_absolute_difference_as_percent_of_the_mean_size": 90.7, "mean_absolute_difference_in_changes_between_members_as_percent_of_their_mean_size": 66.8}}}]}